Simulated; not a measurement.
{"formula": "Cu6Au5Si", "space_group": "Immm", "property": "Mössbauer parameters", "of": {"nucleus": "197Au"}, "method": {"name": "r²SCAN", "program": "dft", "known_error": "Those of linear gold(I) were 11 to 38% too small, and those of square-planar gold(III) up to 1.9 mm/s off, most of all where the measured one is near zero."}, "notes": ["Spin–orbit coupling is left out, which can move the gradients at and beside Au. In our tests it moved some heavy elements' by next to nothing, and Bi's in Bi₂Se₃ by over half."], "caution": "Some of these results are doubtful; see the notes after them.", "values": {"sites": {"Au1": {"isomer_shift_mm_per_s": null, "quadrupole_splitting_mm_per_s": -0.44, "Vzz_1e21_V_per_m2": -4.05, "asymmetry": 0.44, "Vzz_axis": "along c"}, "Au2": {"isomer_shift_mm_per_s": null, "quadrupole_splitting_mm_per_s": 0.48, "Vzz_1e21_V_per_m2": 4.51, "asymmetry": 0.25, "Vzz_axis": "along b"}, "Au3": {"isomer_shift_mm_per_s": null, "quadrupole_splitting_mm_per_s": -0.59, "Vzz_1e21_V_per_m2": -5.51, "asymmetry": 0.18, "Vzz_axis": "along a"}}}, "structure": {"cell": {"a": 4.305, "b": 6.145, "c": 12.867}, "sites": [["Cu", "4g", 0, 0.2921, 0], ["Cu", "8l", 0, 0.2239, 0.3471], ["Au", "2b", 0, 0.5, 0.5], ["Au", "4i", 0, 0, 0.1589], ["Au", "4j", 0.5, 0, 0.3106], ["Si", "2c", 0.5, 0.5, 0]], "relaxed_in": "r²SCAN", "starting_structure": "a calculated one from the Alexandria database"}, "ground_state": {"method": "r²SCAN", "program": "dft", "energy_above_hull_meV_per_atom": 34, "magnetic_order": "none"}, "notes_on_the_results": {"notes": ["The parameters are for atoms at rest. Velocities are for the γ ray of 77.3 keV. The splitting has the sign of eQVzz, for the ground level's tabulated quadrupole moment Q of +547 mb (Stone, IAEA, INDC(NDS)-0833, 2021). A site's number counts its element's sites in the structure's order.", "At Au1 the isomer shift comes out as +1.14 mm/s.", "At Au1, a coarser mesh of k-points changes the quadrupole splitting by 0.05 mm/s.", "At Au2 the isomer shift comes out as +0.56 mm/s.", "At Au3 the isomer shift comes out as +1.63 mm/s.", "By Löwdin's projections in the DFT code, Au1's d orbitals hold 9.74 electrons, and dxy + dx²−y² − (dxz + dyz)/2 − dz² is −0.01, with z along the axis of Vzz; Au2's d orbitals hold 9.78 electrons, and dxy + dx²−y² − (dxz + dyz)/2 − dz² is −0.01, with z along the axis of Vzz; Au3's d orbitals hold 9.76 electrons, and dxy + dx²−y² − (dxz + dyz)/2 − dz² is +0.01, with z along the axis of Vzz. These counts move charge from anions to cations, so they compare only between sites with like neighbours, and to about 0.03 electron. A positive imbalance makes Vzz more positive, but uneven p orbitals, which aren't counted, often outweigh it.", "The isomer shift is against a source in Pt, from the density at the nucleus by a straight line that is fitted to the measured shifts of 12 sites. It misses those by nearly a fifth of their range, so the shift isn't given as a value."]}, "run_times": {"this_property": ["r²SCAN single point with electric field gradients (12 atoms, 1,125 k-points): 1.9 min on 4 vCPUs (Intel Xeon).", "r²SCAN single point with electric field gradients on a coarser k-mesh as a check (12 atoms, 540 k-points): 73 s on 4 vCPUs (Intel Xeon).", "r²SCAN single point (12 atoms, 540 k-points): 16 s on 16 vCPUs (AMD EPYC).", "Together these used 17 vCPU-minutes."]}}